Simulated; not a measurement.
{"formula": "Ti2Ta6W", "space_group": "P-3m1", "property": "Bader charges", "method": {"name": "r²SCAN, with Bader's analysis of the density", "program": "our DFT code", "known_error": "In our tests on over 100 crystals, our DFT code's and VASP's mean charges of an element differed by 0.01 e in the median, and by about 0.3 e at most, in perchlorates, where our DFT code's match a calculation with all the electrons."}, "notes": ["Sites are numbered by element in the order of the structure's list, and are given only where an element's atoms differ by 0.05 e or more.", "A Bader charge is not an oxidation state: in a salt it's usually smaller, and in an alloy it also counts how the atoms share the space.", "Our own script averages the atoms' charges, and gives any maximum of the density on a bond between two like atoms of a non-metal or metalloid to those atoms.", "Electrons between the atoms, as in an electride, count as an atom's unless the density has a maximum there.", "The values leave out spin–orbit coupling."], "caution": "The crystal's structure or ground state is in some doubt; see the notes after the results.", "structure": {"cell": {"a": 4.601, "c": 8.614}, "sites": [["Ti", "2d", "1/3", "2/3", 0.4363], ["Ta", "2c", 0, 0, 0.3307], ["Ta", "2d", "1/3", "2/3", 0.1052], ["Ta", "2d", "1/3", "2/3", 0.77], ["W", "1a", 0, 0, 0]], "relaxed_in": "r²SCAN", "starting_structure": "a calculated one from the Alexandria database"}, "values": {"mean_charges_e": {"Ti": 1.0, "Ta": -0.18, "W": -0.94}, "charges_of_unlike_sites_e": {"Ta1": -0.51, "Ta2": 0.27, "Ta3": -0.28}, "mean_basin_volumes_Å3": {"Ti": 11.7, "Ta": 19.0, "W": 20.4}}, "ground_state": {"method": "r²SCAN", "program": "our DFT code", "energy_above_hull_meV_per_atom": 45, "magnetic_order": "antiferromagnetic", "kind_of_order_is_decided_in_this_method": false}, "notes_on_the_results": {"notes": ["The remaining notes are on the crystal's structure and ground state.", "The magnetic order is undecided, since the lowest states are too close to rank with confidence. DFT often gives a metal weak moments that the real one lacks, so this one's may not be real."]}, "run_times": {"this_property": ["Our DFT code, r²SCAN single point with Bader charges (9 atoms, 726 k-points, spin-polarised): 79 s on 16 vCPUs (AMD EPYC)."]}}